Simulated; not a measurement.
{"film": "amorphous Ga–Zn oxide (Ga:Zn = 1:1)", "defect": "an oxygen vacancy", "method": "Plane-wave PAW DFT in VASP 6.6.1, with the potentials In_d, Ga_d_GW, Zn, O and H, at 450 eV, in a periodic amorphous cell of about 72 metal atoms, made self-consistent at the one k-point (¼, ¼, ¼). Each run begins with a rough one in PBEsol, which in a charged cell gives a BRMIX warning, as it starts from neutral atoms. Every run is a single point at a structure that r²SCAN relaxed in our DFT code, in a cell that a learned potential had quenched. A defect's structure is a minimum from a search about one site. It needn't be the lowest there, nor its charge the stable one. The cell has one defect for about 100 O, and a uniform background cancels any charge. Its O are matched to the perfect film's by the least movement, which also names any vacant site, and a distance from the defect is from the nearest of that site and its H. The O K edge is the absorption of X-rays by one O's 1s electron, in the dipole approximation, as the mean of three polarisations. The cell is made self-consistent, without spin, with a whole 1s electron or half of one taken from that O and from the cell, in the meta-GGA r²SCAN or LAK. With that density held, the empty levels are found at four special k-points. A line's energy is its level, plus the cost in total energy of the whole hole in the same functional, plus one constant for each method, which puts crystalline ZnO's highest peak at 537.6 eV, the median of seven published spectra, which span 1.1 eV. Lines are Gaussians, 1 eV wide at half height, and there are no vibrations or excitations of a second electron. Everything is for 528 to 548 eV. The edge is where the cross-section first reaches 0.25 Mb, the mean energy is weighted by it, and a peak is a maximum that stands out by 3% of the highest. An initial-state shift is the depth of r²SCAN's 1s level with no hole, less the mean in the perfect cell. For that, the levels of the half of the atoms that lie furthest from the defect are aligned with the perfect cell's. The O is the hydroxyl's, or at a vacancy the one within 4 Å whose level the vacancy changes most, up or down. It's compared with the O at the same site of the perfect film. A film's spectrum would be the mean over all its O. The initial-state shifts aren't corrected for the charged defect's periodic images or background. In, Ga and Zn count as bonded to O within 2.65, 2.35 and 2.5 Å, and to H within 2.45, 2.2 and 2.25, and H to O within 1.3.", "film's_making": "The film is modelled by 8 cubic, periodic and stoichiometric cells of 162 atoms, with no surface and no hydrogen of their own. A learned potential cooled each from a melt, at 10 K/ps from 1,900 to 700 K, at no pressure. r²SCAN relaxed the cells to zero pressure, though a cube keeps a shear stress of about 1 GPa, and aged them: it put a vacancy (neutral, and +2) or a proton at each O, or a hydride beside each metal atom, relaxed, undid that and relaxed again, and kept any form that was over 0.04 eV lower with no O–O or metal–metal bond. A wider search can still find lower ones. A sputtered or ALD film isn't made so, and its structure may differ.", "known_errors": "At three sites in r²SCAN with a whole hole, a 3×3×3 mesh in place of the four k-points changed the cross-section by 1% on average, and moved the edge and peaks by at most 0.1 eV, though a faint peak can come or go. No larger cell was tried, and no second code has repeated a spectrum.", "lab_check": "Six measured peaks of crystalline β-Ga₂O₃, In₂O₃ and Mg(OH)₂ were compared with our nearest ones. On the scale that we had fixed beforehand, from the highest peaks of ZnO and MgO, r²SCAN's with a whole hole were 1.0 eV off on average, or 30% of the peaks' spacing, which misses our bar of 15%. That matched different peaks of MgO, so after seeing the spectra we set the scale here on ZnO alone. On it the miss is 0.5 eV (15%) with a whole hole in either functional, which is no fresh test. Half a hole does as well on the oxides, but gives no separate first peak in the hydroxide. The heights weren't checked, and we found no measured spectrum of a film like these or of a defect.", "series": "O K edges: oxygen vacancies in amorphous Ga–Zn oxide (Ga:Zn = 1:1)", "cell": {"name": "cell 5, site 79, from a later search", "atoms_with_no_defect": "Ga36 Zn36 O90", "side_Å": 12.7, "film's_density_g/cm³": 5.17}, "charge": "+2", "metals_about_the_vacant_site_in_the_perfect_film": "Ga3", "atoms_within_4_Å_of_the_defect_or_described_below,_by_their_numbers_in_this_cell,_xyz_in_Å": "the vacant site: 0.00 0.00 0.00; O 85: 0.33 -0.31 1.40; Ga 32: 1.35 1.04 0.68; O 140: 0.88 1.31 -1.07; Ga 13: -0.88 1.13 -1.69; Ga 22: -0.31 -1.98 1.52; O 99: -2.01 -0.34 -1.93; O 142: 0.67 -2.82 0.22; Zn 67: -0.52 0.83 2.78; O 144: 0.73 2.15 2.00; O 76: -1.65 2.49 -0.77; O 83: 3.21 1.04 0.47; O 155: -0.32 0.91 -3.48; O 132: -2.38 0.61 2.68; Zn 45: 1.40 0.10 -3.51; O 104: -1.87 -2.36 2.29; Zn 46: 2.15 -2.51 -1.84; Zn 61: 2.17 2.38 -2.15", "about_this_form": ["The film doesn't go back once this defect is undone, so its changes include a lasting rearrangement."], "O": "atom 76", "is": "the most changed O within 4 Å", "neighbours_(and_how_many_O_each_metal_has)": "Ga at 1.81 Å (4 O), Zn at 1.87 Å (3 O), Zn at 1.93 Å (4 O)", "from_the_defect_Å": 3.08, "in_the_perfect_film": "Ga at 1.81 Å (4 O), Zn at 1.88 Å (4 O), Zn at 1.96 Å (4 O)", "moved_from_there_Å": 0.16, "initial-state_shift_in_r²SCAN_eV": -0.06, "of_which_the_change_from_the_perfect_film_eV": 0.68, "absorption_in_the_perfect_film": {"cross-section_in_Mb_at_every_0.5_eV_from_528_eV": {"r²SCAN, whole hole": "0.00 0.00 0.00 0.00 0.00 0.00 0.02 0.06 0.14 0.28 0.47 0.66 0.79 0.87 0.89 0.98 1.07 1.11 1.16 1.05 0.80 0.63 0.55 0.51 0.44 0.41 0.42 0.42 0.40 0.37 0.34 0.32 0.34 0.37 0.36 0.35 0.36 0.37 0.38 0.39 0.40", "r²SCAN, half a hole": "0.00 0.00 0.00 0.00 0.00 0.02 0.05 0.09 0.16 0.25 0.35 0.47 0.62 0.73 0.80 0.94 1.09 1.22 1.38 1.35 1.10 0.89 0.82 0.74 0.59 0.53 0.56 0.56 0.52 0.46 0.41 0.40 0.42 0.41 0.40 0.41 0.41 0.43 0.44 0.44 0.46", "LAK, whole hole": "0.00 0.00 0.00 0.00 0.00 0.01 0.03 0.08 0.17 0.31 0.49 0.65 0.79 0.88 0.91 1.02 1.07 1.10 1.10 0.91 0.69 0.57 0.51 0.49 0.42 0.39 0.41 0.41 0.38 0.35 0.33 0.33 0.35 0.36 0.34 0.33 0.35 0.36 0.38 0.39 0.40"}, "peaks_in_eV_(and_Mb)": {"r²SCAN, whole hole": "537.0 (1.16)", "r²SCAN, half a hole": "537.2 (1.40)", "LAK, whole hole": "536.8 (1.12)"}, "edge_eV": {"r²SCAN, whole hole": 532.42, "r²SCAN, half a hole": 532.5, "LAK, whole hole": 532.31}, "mean_energy_eV": {"r²SCAN, whole hole": 538.7, "r²SCAN, half a hole": 539.09, "LAK, whole hole": 538.64}}, "absorption_with_the_defect": {"cross-section_in_Mb_at_every_0.5_eV_from_528_eV": {"r²SCAN, whole hole": "0.00 0.00 0.00 0.00 0.00 0.00 0.01 0.04 0.11 0.29 0.61 0.90 0.99 0.93 0.97 1.05 0.99 0.86 0.81 0.82 0.73 0.58 0.51 0.53 0.50 0.37 0.31 0.34 0.41 0.47 0.50 0.46 0.42 0.42 0.42 0.40 0.38 0.40 0.43 0.44 0.42", "r²SCAN, half a hole": "0.00 0.00 0.00 0.00 0.00 0.00 0.02 0.06 0.14 0.28 0.46 0.66 0.77 0.79 0.92 1.12 1.17 1.10 1.09 1.08 0.94 0.75 0.71 0.75 0.61 0.44 0.40 0.43 0.51 0.58 0.58 0.54 0.52 0.50 0.48 0.46 0.46 0.48 0.50 0.48 0.44", "LAK, whole hole": "0.00 0.00 0.00 0.00 0.00 0.00 0.02 0.06 0.17 0.40 0.70 0.88 0.88 0.86 0.97 1.02 0.94 0.84 0.81 0.81 0.67 0.51 0.47 0.50 0.46 0.33 0.29 0.34 0.40 0.47 0.49 0.45 0.42 0.41 0.40 0.38 0.36 0.39 0.43 0.42 0.40"}, "peaks_in_eV_(and_Mb)": {"r²SCAN, whole hole": "533.9 (0.99), 535.6 (1.05), 542.9 (0.50)", "r²SCAN, half a hole": "535.8 (1.18), 539.4 (0.75), 542.7 (0.59), 547.0 (0.50)", "LAK, whole hole": "533.7 (0.90), 535.4 (1.02), 539.6 (0.51), 542.9 (0.49), 547.2 (0.43)"}, "edge_eV": {"r²SCAN, whole hole": 532.42, "r²SCAN, half a hole": 532.4, "LAK, whole hole": 532.21}, "mean_energy_eV": {"r²SCAN, whole hole": 538.83, "r²SCAN, half a hole": 539.18, "LAK, whole hole": 538.74}}, "change_from_the_perfect_film_eV": {"edge": {"r²SCAN, whole hole": 0.0, "r²SCAN, half a hole": -0.1, "LAK, whole hole": -0.1}, "mean energy": {"r²SCAN, whole hole": 0.13, "r²SCAN, half a hole": 0.09, "LAK, whole hole": 0.1}}, "run_times": ["r²SCAN ground state, with core levels and field gradients, in VASP, 2 runs (161 to 162 atoms): 427 to 818 s each on 16 vCPUs (AMD EPYC, Intel Xeon).", "r²SCAN single point with a core hole, and its absorption at that density, in VASP, 2 runs (161 to 162 atoms): 2,080 to 2,369 s each on 16 vCPUs (AMD EPYC).", "r²SCAN single point with half a core hole, and its absorption at that density, in VASP, 2 runs (161 to 162 atoms): 1,509 to 1,733 s each on 16 vCPUs (Intel Xeon).", "LAK single point with a core hole, and its absorption at that density, in VASP, 2 runs (161 to 162 atoms): 2,594 to 3,450 s each on 16 vCPUs (AMD EPYC).", "LAK ground state, with core levels and field gradients, in VASP, 2 runs (161 to 162 atoms): 539 to 586 s each on 16 vCPUs (AMD EPYC, Intel Xeon)."]}